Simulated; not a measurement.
{"formula": "Ba2MgNpO6", "space_group": "Fm-3m", "property": "Bader charges", "method": {"name": "r²SCAN+U (U = 1 eV on Np), with Bader's analysis of the density", "program": "our DFT code", "known_error": "In our tests on over 100 crystals, our DFT code's and VASP's mean charges of an element differed by 0.01 e in the median, and by about 0.3 e at most, in perchlorates, where our DFT code's match a calculation with all the electrons."}, "notes": ["A Bader charge is not an oxidation state: in a salt it's usually smaller, and in an alloy it also counts how the atoms share the space.", "Our own script averages the atoms' charges, and gives any maximum of the density on a bond between two like atoms of a non-metal or metalloid to those atoms.", "The values leave out spin–orbit coupling.", "The remaining notes are on the crystal's structure and ground state.", "The ground state's moments on neptunium are the spins alone, without the orbital moments that spin–orbit coupling brings. The real moments on neptunium, and their order, may be quite different, or they may vanish.", "With spin–orbit coupling a gap in r²SCAN+U is usually too narrow, so it needn't be nearer the real one than the gap without.", "r²SCAN+U can choose the wrong magnetic order, or give one to a crystal that really has none."], "structure": {"cell": {"a": 8.357}, "sites": [["Ba", "8c", 0.25, 0.25, 0.25], ["Mg", "4a", 0, 0, 0], ["Np", "4b", 0.5, 0.5, 0.5], ["O", "24e", 0.2528, 0, 0]], "relaxed_in": "r²SCAN+U (U = 1 eV on Np)", "starting_structure": "a calculated one from the Alexandria database"}, "values": {"mean_charges_e": {"Ba": 1.59, "Mg": 1.76, "Np": 2.74, "O": -1.28}, "mean_basin_volumes_Å3": {"Ba": 22.4, "Mg": 4.7, "Np": 13.3, "O": 13.8}}, "ground_state": {"method": "r²SCAN+U", "program": "our DFT code", "energy_above_hull_meV_per_atom": 0, "magnetic_order": "antiferromagnetic"}, "run_times": {"this_property": ["Our DFT code, r²SCAN+U single point with Bader charges (20 atoms, 216 k-points, spin-polarised): 54 s on 16 vCPUs (Intel Xeon)."]}}